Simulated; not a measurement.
{"formula": "MnGeO3", "space_group": "Pbca", "property": "relaxed structure and ground state", "method": {"name": "rev-vdW-DF2", "program": "VASP 6.6.1", "in_general": "The crystal is relaxed with density functional theory in VASP, a plane-wave PAW code, using rev-vdW-DF2, a nonlocal van der Waals functional, with spin. DFT starts from a learned potential's guess (PET-MAD or PET-OMat) where that lies near the starting structure, and from the starting structure too where the guess goes far. A few collinear magnetic orders are tried wherever a moment survives, and the relaxation keeps the starting symmetry unless such an order lowers it. All this is at 0 K, for perfectly ordered crystals, without zero-point energy, spin–orbit coupling or a Hubbard U. VASP gives the energies, forces and stresses, and our own optimiser moves the atoms and the cell, with the stress corrected for the finite cutoff.", "caveats": ["This functional's exchange is a GGA's, which makes a magnetic insulator's gap far too narrow, or closes it. In our test rev-vdW-DF2 gave NiCl₂ 1.0 eV, where HSE06 gave 4.2."]}, "notes": ["This functional's exchange is a GGA's, which makes a magnetic insulator's gap far too narrow, or closes it. In our test rev-vdW-DF2 gave NiCl₂ 1.0 eV, where HSE06 gave 4.2."], "caution": "Some of these results are doubtful; see the notes after them.", "values": {"volume_Å3_per_atom": 12.32, "density_g_per_cm3": 4.73, "formation_energy_eV_per_atom": -1.638, "band_gap_eV": 0.28, "least_direct_gap_eV": 0.28, "magnetic_order": "antiferromagnetic", "net_spin_moment_μB_per_formula_unit": 0.0, "largest_atomic_spin_moment_μB": 4.03}, "structure": {"cell": {"a": 5.485, "b": 19.367, "c": 9.276}, "sites": [["Mn", "8c", 0.1376, 0.1231, 0.1508], ["Mn", "8c", 0.1494, 0.1223, 0.5105], ["Ge", "8c", 0.0419, 0.7291, 0.6576], ["Ge", "8c", 0.2006, 0.0282, 0.8358], ["O", "8c", 0.0285, 0.6801, 0.1628], ["O", "8c", 0.0486, 0.6896, 0.4879], ["O", "8c", 0.1162, 0.5558, 0.6814], ["O", "8c", 0.1748, 0.5697, 0.9853], ["O", "8c", 0.1718, 0.1924, 0.7189], ["O", "8c", 0.196, 0.5632, 0.3365]], "relaxed_in": "rev-vdW-DF2", "starting_structure": "a calculated one from the Materials Project", "before_relaxation": {"space_group": "Pbca", "cell": {"a": 5.474, "b": 19.251, "c": 9.21}, "sites": [["Mn", "8c", 0.1404, 0.1235, 0.1537], ["Mn", "8c", 0.1486, 0.1225, 0.5171], ["Ge", "8c", 0.0368, 0.7293, 0.6567], ["Ge", "8c", 0.1989, 0.0273, 0.8374], ["O", "8c", 0.0247, 0.6803, 0.16], ["O", "8c", 0.0458, 0.6894, 0.4887], ["O", "8c", 0.1146, 0.555, 0.6852], ["O", "8c", 0.1773, 0.5692, 0.9854], ["O", "8c", 0.1793, 0.1936, 0.7212], ["O", "8c", 0.1948, 0.5635, 0.3398]]}}, "notes_on_the_results": {"notes": ["Relaxed MnGeO₃: space group Pbca, 80 atoms in the primitive cell, 12.32 Å³ per atom, 4.73 g/cm³", "Neighbours: Mn1 has 6 O at 2.09 to 2.27 Å [MnO₆ octahedron, angles 80 to 101°]. Mn2 has 6 O at 2.05 to 2.41 Å [MnO₆ octahedron, uneven bonds, angles 72 to 109°]. Ge1 and Ge2 have 4 O at 1.74 to 1.83 Å [GeO₄ tetrahedron, angles 95 to 118°]. O1 and O6 have 1 Ge at 1.76 to 1.77 Å and 3 Mn at 2.14 to 2.27 Å. O2 and O4 have 1 Ge at 1.74 to 1.75 Å and 2 Mn at 2.05 to 2.12 Å. O3 and O5 have 2 Ge at 1.79 to 1.83 Å (120 to 128° apart) and 1 Mn at 2.36 to 2.41 Å. The shortest Mn–Ge distance is 3.00 Å, Mn–Mn 3.07 Å and Ge–Ge 3.17 Å.", "Formation energy: −1.638 eV per atom, from antiferromagnetic γ-Mn (space group I4/mmm, not its usual form), Ge (space group Fd-3m) and O₂ molecules.", "Magnetism: antiferromagnetic, with no net moment. Spins are opposed in all of the Mn1–Mn2 pairs at 3.07 Å and in all at 3.18 Å. The moments within atomic spheres, whose radii are about 0.4 of each atom's shortest bond and so grow with it, are Mn1 ±4.03, Mn2 ±3.98 μB. A doubled cell would be over our limit of 80 atoms, so spins that are one cell apart were parallel in every start.", "This is the lowest state found from eight collinear starts. On the structure relaxed from parallel spins, rougher runs with fewer k-points give the states these energies in meV per Mn, by the share of pairs that are opposed: all of Mn1–Mn2 at 3.14 Å, all of Mn1–Mn1 at 3.28 Å, all of Mn2–Mn2 at 5.01 Å and none of Mn1–Mn2 at 5.08 Å, −34; all of Mn1–Mn2 at 3.14 Å, all of Mn1–Mn1 at 3.28 Å, all of Mn2–Mn2 at 5.01 Å and all of Mn1–Mn2 at 5.08 Å, −34; this order (all of Mn1–Mn2 at 3.14 Å, none of Mn1–Mn1 at 3.28 Å, all of Mn2–Mn2 at 5.01 Å and none of Mn1–Mn2 at 5.08 Å), −34; parallel, 0. With each relaxed and with the full k-points, this state lies 38 meV per Mn below parallel spins. The order that is lowest in the list has no final run to set against this one, so the pattern of the opposed spins is in doubt. The list leaves out further states, from −32 up.", "Band gap (rev-vdW-DF2): 0.28 eV, direct, at Γ. The valence bands are as high at the zone-boundary point k = (0, 0, 0.5), to within 0.01 eV. Here k is in the reciprocal axes of the conventional cell."], "on_the_method": {"caveats": ["The order that is lowest in the list has no final run to set against this one, so the pattern of the opposed spins is in doubt."]}}, "run_times": {"this_calculation": ["The learned potential PET-OMat, first guess at the structure, which DFT may not use (80 atoms): 13 s on 4 vCPUs (AMD EPYC).", "VASP, rev-vdW-DF2 single point, 14 runs (80 atoms, spin-polarised): from 18 min (12 k-points, light settings) to 1.9 h (48 k-points) on 32 vCPUs, summing to 8.6 h.", "The learned potential PET-OMat, finite-difference Hessian to precondition DFT's relaxation, 3 runs (80 atoms): 21 to 23 s each on 4 vCPUs (AMD EPYC), summing to 67 s.", "VASP, rev-vdW-DF2 relaxation, 3 runs (80 atoms, 12 k-points, spin-polarised): from 2.1 h (5 steps) to 2.3 h (4 steps) on 32 vCPUs, summing to 6.6 h.", "VASP, rev-vdW-DF2 single point with band energies (80 atoms, 24 k-points, bands at 53 k-points, spin-polarised): 6.1 h on 32 vCPUs (AMD EPYC).", "Together these used 685 vCPU-hours."]}}